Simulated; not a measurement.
{"formula": "AgTe", "space_group": "Pnma", "property": "effective masses", "method": {"name": "r²SCAN+rVV10 without spin–orbit coupling or phonons, as the bare bands' conductivity masses, averaged over each edge's carriers at 300 K", "program": "The DFT code and BoltzTraP2 26.3.1", "known_error": "In our tests against HSE06 with spin–orbit coupling, r²SCAN's mean masses were 8% off for the electrons of 12 semiconductors and 13% off for the holes of nine, which were mostly too light."}, "notes": ["A carrier's mass is the harmonic mean over directions.", "The distance to the next band is the least at one k-point, among the states within 0.1 eV of the edge.", "Spin–orbit coupling on its heavy atoms can change the masses markedly.", "Coordinates of k are in the reciprocal axes of the conventional cell.", "The remaining notes are on the crystal's structure and ground state.", "r²SCAN+rVV10 puts Cu's and Ag's filled d levels too high, so such a compound's gap is typically 0.6 to 1.1 eV too narrow, and can close."], "caution": "The crystal's structure or ground state is in some doubt; see the notes after the results.", "values": {"electron_mass_mₑ": 0.23, "electron_masses_by_direction_mₑ": {"along b": 0.12, "along a": 0.31, "along c": 0.74}, "electron_density_of_states_mass_mₑ": 0.28, "effective_density_of_conduction_states_at_300_K_per_cm3": 3.7e+18, "conduction_bottom_at": "Γ", "distance_to_the_next_conduction_band_eV": 0.4, "hole_mass_mₑ": 1.1, "hole_masses_by_direction_mₑ": {"along a": 0.87, "along b": 0.95, "along c": 2.4}, "hole_density_of_states_mass_mₑ": 2.1, "effective_density_of_valence_states_at_300_K_per_cm3": 7.7e+19, "valence_top_at": "near k = (0, 0, 0.11)", "distance_to_the_next_valence_band_eV": 0.0}, "structure": {"cell": {"a": 19.889, "b": 8.942, "c": 4.656}, "sites": [["Ag", "4c", 0.0579, 0.25, 0.2106], ["Ag", "4c", 0.3457, 0.25, 0.2152], ["Ag", "8d", 0.0688, 0.0039, 0.6088], ["Te", "4c", 0.2402, 0.25, 0.8106], ["Te", "4c", 0.4747, 0.25, 0.7989], ["Te", "8d", 0.1586, 0.0227, 0.069]], "relaxed_in": "r²SCAN+rVV10", "starting_structure": "a measured one from the Crystallography Open Database"}, "ground_state": {"method": "r²SCAN+rVV10", "program": "dft", "energy_above_hull_meV_per_atom": 8, "magnetic_order": "none"}, "notes_on_the_results": {"notes": ["The remaining notes are on the crystal's structure and ground state.", "Learned potentials relaxed some other structures of this formula and put them higher, and DFT didn't calculate them, so one may still be lower."]}, "run_times": {"this_property": ["r²SCAN+rVV10 single point with band energies, 6 runs (32 atoms, 30 k-points): from 26 s (bands at 24 k-points) to 4.3 min (bands at 320 k-points) on 16 vCPUs (AMD EPYC), summing to 15 min.", "BoltzTraP2, band interpolation and Boltzmann transport (32 atoms, 8 bands, 638 irreducible k-points): 9 s on 4 vCPUs (AMD EPYC).", "Together these used 3.9 vCPU-hours."]}}